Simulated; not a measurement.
{"formula": "TaNbC", "space_group": "P3m1", "property": "electric field gradients and quadrupole couplings", "method": {"name": "r²SCAN", "program": "dft", "known_error": "In our tests on 74 crystals, 83 quadrupole couplings of various elements lay typically 10% from the measured ones, and within 25% four times in five, though small ones can be far off."}, "notes": ["The gradients are for atoms at rest. Vzz is the tensor's principal value of largest size. A coupling is the size of eQVzz/h, for the isotope's tabulated quadrupole moment Q (Stone, IAEA, INDC(NDS)-0833, 2021).", "Spin–orbit coupling is left out, which can move the gradients at and beside Ta. In our tests it moved some heavy elements' by next to nothing, and Bi's in Bi₂Se₃ by over half."], "caution": "Some of these results are doubtful; see the notes after them.", "structure": {"cell": {"a": 3.121, "c": 4.964}, "sites": [["Ta", "1a", 0, 0, 0], ["Nb", "1b", "1/3", "2/3", 0.4962], ["C", "1c", "2/3", "1/3", 0.7512]], "relaxed_in": "r²SCAN", "starting_structure": "a calculated one from the Alexandria database"}, "values": {"sites": {"Ta": {"Vzz_1e21_V_per_m2": -7.48, "asymmetry": 0.0, "isotope": "181Ta", "quadrupole_coupling_size_MHz": 573, "highest_NQR_line_MHz": 123}, "Nb": {"Vzz_1e21_V_per_m2": -3.28, "asymmetry": 0.0, "Vzz_axis": "along c", "isotope": "93Nb", "quadrupole_coupling_size_MHz": 25.4, "highest_NQR_line_MHz": 4.23}, "C": {"Vzz_1e21_V_per_m2": 0.0}}}, "ground_state": {"method": "r²SCAN", "program": "dft", "energy_above_hull_meV_per_atom": 3, "magnetic_order": "none"}, "notes_on_the_results": {"notes": ["By Löwdin's projections, Nb's d orbitals hold 4.10 electrons, and dxy + dx²−y² − (dxz + dyz)/2 − dz² is −0.07, with z along the axis of Vzz. These counts move charge from anions to cations, so they compare only between sites with like neighbours, and to about 0.03 electron. A positive imbalance makes Vzz more positive, but uneven p orbitals, which aren't counted, often outweigh it.", "At C, Vzz is under 0.005 in size, and is counted as zero.", "At Ta, a coarser mesh of k-points may change the gradient by up to a quarter, or by 0.04 × 10²¹ V/m² where it is small."]}, "run_times": {"this_property": ["r²SCAN single point with electric field gradients (3 atoms, 29,808 k-points): 17 s on 16 vCPUs (AMD EPYC).", "r²SCAN single point with electric field gradients (3 atoms, 11,475 k-points): 26 s on 4 vCPUs (AMD EPYC).", "r²SCAN single point (3 atoms, 6,048 k-points): 21 s on 4 vCPUs (AMD EPYC).", "Together these used 7.7 vCPU-minutes."]}}